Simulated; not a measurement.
{"formula": "Sr3In7Ga4", "space_group": "C2/m", "property": "Bader charges", "method": {"name": "r²SCAN, with Bader's analysis of the density", "program": "our DFT code", "known_error": "In our tests on over 100 crystals, our DFT code's and VASP's mean charges of an element differed by 0.01 e in the median, and by about 0.3 e at most, in perchlorates, where our DFT code's match a calculation with all the electrons."}, "notes": ["Sites are numbered by element in the order of the structure's list, and are given only where an element's atoms differ by 0.05 e or more.", "A Bader charge is not an oxidation state: in a salt it's usually smaller, and in an alloy it also counts how the atoms share the space.", "Our own script averages the atoms' charges, and gives any maximum of the density on a bond between two like atoms of a non-metal or metalloid to those atoms.", "Electrons between the atoms, as in an electride, count as an atom's unless the density has a maximum there."], "values": {"mean_charges_e": {"Sr": 1.35, "In": -0.24, "Ga": -0.59}, "charges_of_unlike_sites_e": {"In1": -0.23, "In2": -0.24, "In3": -0.29, "In4": -0.21, "Ga1": -0.55, "Ga2": -0.62}, "mean_basin_volumes_Å3": {"Sr": 20.5, "In": 28.1, "Ga": 25.4}}, "structure": {"cell": {"a": 17.589, "b": 4.631, "c": 10.807, "beta": 125.2}, "sites": [["Sr", "2a", 0, 0, 0], ["Sr", "4i", 0.3155, 0, 0.3097], ["In", "2c", 0, 0, 0.5], ["In", "4i", 0.1631, 0, 0.4321], ["In", "4i", 0.325, 0, 0.9609], ["In", "4i", 0.4986, 0, 0.7134], ["Ga", "4i", 0.1373, 0, 0.8624], ["Ga", "4i", 0.3454, 0, 0.7266]], "relaxed_in": "r²SCAN", "starting_structure": "a calculated one from the Alexandria database"}, "ground_state": {"method": "r²SCAN", "program": "our DFT code", "energy_above_hull_meV_per_atom": 44, "magnetic_order": "none"}, "run_times": {"this_property": ["Our DFT code, r²SCAN single point with Bader charges (14 atoms, 288 k-points): 29 s on 16 vCPUs (AMD EPYC)."]}}